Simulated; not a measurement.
{"formula": "SrPtCu2", "space_group": "R3m", "property": "optical response and colour of a metal", "method": {"name": "r²SCAN", "program": "dft", "known_error": "In our tests on 21 metals, its reflectance near 633 nm missed the measured one by 4 percentage points in the median, but by 19 to 28 in copper, TiN and AuAl₂, and in an earlier test by 38 in VN."}, "notes": ["The spectrum is that of independent particles, without local fields or spin–orbit coupling. The free electrons' damping isn't calculated, but taken as 0.1 eV. The transitions between bands are smeared by 0.1 eV, and their lifetimes, which would smooth peaks and dips, are left out.", "A reflectance is a flat surface's at normal incidence, and the colour is that of its mirror reflection in daylight. They and ε are means over polarisations. The film is free-standing and has that mean ε, and the sunlight is AM1.5G. The sphere is far smaller than the wavelength, and a value for a range is a mean over photon energy.", "r²SCAN puts the filled d bands of Cu too high, so any transitions from them begin too low, in a true metal by some tenths of an eV.", "The lowest plasmon is taken as the first energy at which ε₁ rises through zero with an ε₂ under 2, or under 5 if that zero is sharp. The strongest peak of energy loss can lie far higher."], "values": {"unscreened_plasma_energy_of_free_electrons_eV": 5.02, "least_unscreened_plasma_energy_over_polarisations_eV": 3.44, "polarisation_of_plasmon_and_onset": "across c", "lowest_plasmon_eV": 6.93, "interband_onset_eV": null, "reflectance_percent": {"450 nm": 46, "550 nm": 48, "633 nm": 46, "650 nm": 47}, "permittivity_at_633_nm": {"ε1": -2.4, "ε2": 9.2}, "interband_ε2": {"0.5 eV": 41, "0.75 eV": 22, "1 eV": 12, "1.25 eV": 11, "1.5 eV": 10, "2 eV": 9.2, "3 eV": 7.0, "5 eV": 4.5}, "plasmonic_quality_−ε1/ε2_at_633_nm": 0.26, "colour_CIELAB": {"L*": 74, "a*": -1, "b*": 1, "C*": 2}, "sunlight_absorbed_by_an_opaque_piece_percent": 43, "daylight_through_a_10_nm_film_percent": 41, "width_of_hyperbolic_range_eV": 0.0, "absorption_of_a_small_sphere_in_water_um2_per_um3": {"400 to 700 nm": 21, "700 to 1350 nm": 9.1}, "mean_interband_ε2_from_800_to_2500_nm": 17}, "structure": {"cell": {"a": 4.298, "c": 15.549}, "sites": [["Sr", "3a", 0, 0, 0], ["Pt", "3a", 0, 0, 0.1929], ["Cu", "3a", 0, 0, 0.5043], ["Cu", "3a", 0, 0, 0.8144]], "relaxed_in": "r²SCAN", "starting_structure": "a calculated one from the Alexandria database"}, "ground_state": {"method": "r²SCAN", "program": "dft", "energy_above_hull_meV_per_atom": 65, "magnetic_order": "none"}, "notes_on_the_results": {"notes": ["The free electrons' plasma energy is 5.02 eV (5.7 across c and 3.4 along c). The plasmon is given for light polarised across c, where the crystal conducts best. With the transitions between bands, the lowest plasmon lies at 6.93 eV, where that polarisation's ε₁ rises through zero and ε₂, with the free electrons' part, is 1.4. By axis, the lowest plasmons are: 6.93 eV across c and none under 8 eV (a zero at 1.34 eV is too damped) along c.", "For light polarised across c, the ε₂ of the transitions between bands is already over 1 at 0.3 eV, the lowest energy that is looked at, so no onset is given. A clear window, in which it stays under 1 just above the plasmon, is looked for only where the plasmon lies under 5 eV.", "At 633 nm, by axis, ε is −6.2 + 12i across c and 5.2 + 4.2i along c. Depending on the polarisation, it reflects 58% across c and 22% along c, a contrast of 36 points.", "The absorption of a small sphere of it in water has no strong, clear peak between 0.5 and 5 eV, but rises to 110 μm² per μm³ by 5 eV. The sphere's plasmon needs ε₁ near −3.5 and a small ε₂.", "From 1.34 eV to 4.96 eV, ε₁ is negative for one polarisation and positive for another, and that is the widest of several such stretches. But to count as hyperbolic it has to be larger in size than ε₂ in both, and no such range is 0.05 eV wide. Within that stretch it comes nearest at 1.70 eV, where ε is −11 + 12i across c and 3.4 + 3.5i along c."]}, "run_times": {"this_property": ["r²SCAN single point with independent-particle optics (4 atoms, 700 k-points, 175-point k-mesh for the optics, 69 bands, k·p interpolation between the k-points): 74 s on 4 vCPUs (Intel Xeon)."]}}